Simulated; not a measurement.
{"formula": "SrYAlS4", "space_group": "P2_1/m", "property": "relaxed structure and formation energy", "method": {"name": "r²SCAN", "program": "dft", "known_error": "On compounds other than oxides and halides in our tests, it missed measured formation enthalpies by 0.06 eV per atom and volumes by 1.6% on average. Its competing phases and elements may have used any of our builds. Put on one zero, their energies agreed within 0.13 meV per atom in nine of ten, but about one magnetic run in fifty ended in another state."}, "notes": ["A learned potential took the relaxation's first steps, and DFT finished it. No distortion of lower symmetry was looked for, except any that an order of spins or orbitals brings, so the crystal may be unstable against one.", "The hull is built from a list of measured and predicted phases of these elements, in the same method. Most of those were relaxed by a learned potential and then loosely by DFT, which in a few left the potential's cell as it was.", "In our tests the cohesive energies of 22 transition metals missed by 0.4 eV per atom on average, and a compound carries its elements' errors in proportion.", "A label such as S1 counts that element's sites, in the structure's order.", "Our list of phases has no other structure of this formula, so none was compared.", "The gap in r²SCAN is typically 20 to 30% too narrow, by our tests."], "values": {"formation_energy_eV_per_atom": -2.015, "energy_above_hull_meV_per_atom": 67, "cohesive_energy_eV_per_atom": 5.06, "band_gap_eV": 2.14, "gap_is_direct": false, "least_direct_gap_eV": 2.33, "density_g_per_cm3": 3.33, "volume_Å3_per_atom": 23.66, "magnetic_order": "none", "dimensions_of_bonding": 3, "is_polar": false, "nearest_neighbours_Å": {"Al–S": 2.2, "Y–S": 2.74, "Sr–S": 2.89}, "neighbours": {"Sr": "8 S at 2.89 to 3.53 Å", "Y": "8 S (6 at 2.74 to 2.85 and 2 at 3.62 Å) and 2 Al at 3.35 and 3.44 Å [1 more S at 4.16 Å]", "Al": "4 S (1 at 2.20, 1 at 2.21 and 2 at 2.24 Å) [AlS₄ tetrahedron, angles 97 to 113°]", "S1": "1 Al at 2.21 Å, 1 Y at 2.78 Å and 3 Sr (1 at 2.92 and 2 at 3.53 Å)", "S2": "1 Al at 2.20 Å, 3 Y (1 at 2.74 and 2 at 3.62 Å) and 1 Sr at 2.89 Å", "S3": "1 Al at 2.24 Å, 2 Y at 2.82 and 2.85 Å and 2 Sr at 3.13 and 3.17 Å"}, "shortest_distances_of_other_pairs_Å": {"Sr–Al": 3.72}, "lowest_mixture_of_other_formulas": [{"formula": "SrAl2S4", "space_group": "Fddd", "share_of_atoms": 0.5, "formation_energy_eV_per_atom": -1.702, "structure_is_from": "the Materials Project"}, {"formula": "SrY2S4", "space_group": "Pnma", "share_of_atoms": 0.5, "formation_energy_eV_per_atom": -2.462, "structure_is_from": "the Materials Project"}], "energy_above_that_mixture_meV_per_atom": 67}, "structure": {"cell": {"a": 6.511, "b": 6.645, "c": 8.015, "beta": 107.18}, "sites": [["Sr", "2e", 0.2481, 0.25, 0.4388], ["Y", "2e", 0.28, 0.25, 0.947], ["Al", "2e", 0.7407, 0.25, 0.8196], ["S", "2e", 0.9403, 0.25, 0.6399], ["S", "2e", 0.9482, 0.25, 0.0919], ["S", "4f", 0.4983, 0.0024, 0.2292]], "relaxed_in": "r²SCAN", "before_relaxation": {"source": "a calculated one from the Alexandria database", "space_group": "P2_1/m", "cell": {"a": 6.539, "b": 6.676, "c": 8.049, "beta": 107.08}, "sites": [["Sr", "2e", 0.2484, 0.25, 0.4387], ["Y", "2e", 0.2806, 0.25, 0.9474], ["Al", "2e", 0.7423, 0.25, 0.8206], ["S", "2e", 0.9425, 0.25, 0.6406], ["S", "2e", 0.9498, 0.25, 0.0929], ["S", "4f", 0.4977, 0.0025, 0.229]]}}, "notes_on_the_results": {"notes": ["Through its 8 S, Sr shares faces with 2 Y, edges with 4 Sr, 2 Y and 3 Al, and corners with 2 Sr, 4 Y and 2 Al. Through its 8 S, Y shares faces with 2 Sr, edges with 2 Sr, 4 Y and 4 Al, and corners with 4 Sr and 2 Y. Through its 4 S, Al shares edges with 3 Sr and 4 Y, and corners with 2 Sr.", "The formation energy is relative to fcc Sr (ferromagnetic in r²SCAN, unlike the real metal; the moments lower that metal by about 8 meV per Sr atom), hcp Y (ferromagnetic in r²SCAN, unlike the real metal; the moments lower that metal by about 40 meV per Y atom), fcc Al and orthorhombic S₈.", "No moments survive from a start with parallel spins.", "The band gap is indirect, from Γ to the zone-boundary point k = (0.5, 0, 0). The least direct gap lies at the zone-boundary point k = (0.5, 0, 0). Here k is in the reciprocal axes of the conventional cell."]}, "run_times": {"relaxation_and_ground_state": ["The learned potential PET-MAD, first guess at the structure, which DFT may not use (14 atoms): 16 s on 4 vCPUs (AMD EPYC).", "r²SCAN single point, 2 runs (14 atoms): 17 s (120 k-points) and 18 s (30 k-points, spin-polarised) on 4 vCPUs (AMD EPYC).", "r²SCAN relaxation (14 atoms, 30 k-points, 5 steps): 10 s on 16 vCPUs (AMD EPYC).", "r²SCAN single point with band energies (14 atoms, 30 k-points, bands at 76 k-points): 11 s on 16 vCPUs (AMD EPYC).", "r²SCAN single point with band energies, 2 runs (14 atoms, 30 k-points): 10 s (bands at 10 k-points) and 27 s (bands at 21 k-points) on 4 vCPUs.", "Together these used 11 vCPU-minutes."]}}